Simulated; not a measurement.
{"formula": "CaNi2TeO6", "space_group": "R3", "property": "magnetic ordering temperature, exchange couplings and magnons", "method": {"name": "r²SCAN linear response, with a classical Monte Carlo", "program": "The DFT code and UppASD 6.0.2"}, "notes": ["The spins are turned slightly, with all the electrons free to relax, and the energy is mapped on E = −Σ J e·e over pairs of unit vectors, so a positive J favours parallel spins.", "The response leaves out the U with which the crystal was relaxed.", "The Curie–Weiss temperature is much rougher than an ordering temperature, and can have the wrong sign where couplings compete.", "A coupling's neighbours are the number of such pairs that an atom of its first site has, on average.", "With the same couplings, quantum spins S would have mean-field and Curie–Weiss temperatures (S + 1)/S times as large as these classical ones.", "An element's sites are numbered as they come in the structure.", "The values leave out spin–orbit coupling.", "The remaining notes are on the crystal's structure and ground state.", "In our tests on oxides of divalent Mn or Ni, the gap in r²SCAN with a U was mostly too narrow, by up to 1.8 eV.", "r²SCAN+U can choose the wrong magnetic order, or give one to a crystal that really has none."], "structure": {"cell": {"a": 5.256, "c": 14.368}, "sites": [["Ca", "3a", 0, 0, 0], ["Ni", "3a", 0, 0, 0.2049], ["Ni", "3a", 0, 0, 0.7139], ["Te", "3a", 0, 0, 0.5161], ["O", "9b", 0.0182, 0.3406, 0.1165], ["O", "9b", 0.0722, 0.7042, 0.2709]], "relaxed_in": "r²SCAN+U (U = 2.4 eV on Ni)", "starting_structure": "a calculated one from the Alexandria database"}, "values": {"curie_temperature_K": 100, "mean_field_temperature_K": 164, "curie_weiss_temperature_K": -175, "model_keeps_the_order": true, "magnon_bandwidth_meV": 44, "mean_spins_with_what_they_induce_μB": {"Ni1": 1.94, "Ni2": 1.94}, "chief_couplings": [{"pair": "Ni1–Ni2", "distance_Å": 3.79, "neighbours": 3, "spins": "opposed", "J_meV": -1.5}, {"pair": "Ni1–Ni2", "distance_Å": 3.95, "neighbours": 3, "spins": "opposed", "J_meV": -12.7}, {"pair": "Ni1–Ni2", "distance_Å": 6.48, "neighbours": 3, "spins": "opposed", "J_meV": -0.47}, {"pair": "Ni2–Ni2", "distance_Å": 5.67, "neighbours": 6, "spins": "parallel", "J_meV": -0.5}]}, "ground_state": {"method": "r²SCAN+U", "program": "dft", "energy_above_hull_meV_per_atom": 18, "magnetic_order": "ferrimagnetic"}, "notes_on_the_results": {"notes": ["In this calculation it is an insulator.", "All of one atom's couplings add up to: Ni1 +43.0, Ni2 +41.9 meV. In such a sum each counts as positive where it favours this order. The model fades them out between 7 and 14 Å, and each sum is of the faded ones, though the chief couplings are given whole. In the model, parallel spins lie 44 meV per spin above this order, with the structure held.", "In the model this order is stable against every small turn, so no spiral, canting or other order lies lower.", "The magnons are from linear spin-wave theory without anisotropy, and long waves travel at 15 km/s in the fastest direction and 9.8 in the slowest.", "The response is on a k-mesh of 196 points, with a smearing of 0.05 eV.", "For Cr, Mn, Fe and Ni, r²SCAN's couplings are usually too strong (judging by Alaei et al., arXiv:2504.15764). Classical spins order too low, which partly hides that in the temperature.", "The remaining notes are on the crystal's structure and ground state.", "Its opposed Ni moments are equal, as in an antiferromagnet, and it counts as ferrimagnetic only because no symmetry relates their sites."]}, "run_times": {"this_property": ["r²SCAN single point (10 atoms, 5×5×5 k-mesh, spin-polarised, light settings): 11 s on 4 vCPUs (AMD EPYC).", "r²SCAN single point with exchange couplings (10 atoms, 196 k-points, spin-polarised): 10 min on 4 vCPUs (Intel Xeon).", "UppASD, classical Heisenberg Monte Carlo temperature scan with the model's ground state and spin waves (2 spins and 200 couplings per cell, supercells of some thousands of spins): 3.5 min on 2 vCPUs (AMD EPYC).", "Together these used 49 vCPU-minutes."]}}